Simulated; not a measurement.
{"formula": "Cs2KWF6", "space_group": "R-3m", "property": "relaxed structure and formation energy", "method": {"name": "r²SCAN+U (U = 3 eV on W)", "program": "dft", "known_error": "On oxides and halides with a U in our tests, it missed measured formation enthalpies by 0.03 eV per atom and volumes by 1% on average. Its competing phases and elements may have used any of our builds. Put on one zero, their energies agreed within 0.13 meV per atom in nine of ten, but about one magnetic run in fifty ended in another state."}, "notes": ["DFT took every step of the relaxation. No distortion of lower symmetry was looked for, except any that an order of spins or orbitals brings, so the crystal may be unstable against one.", "The values with spin–orbit coupling rest on a further run, with no atom moved and the spins started along c. All the others leave it out.", "The hull is built from a list of measured and predicted phases of these elements, in the same method. Most of those were relaxed by a learned potential and then loosely by DFT, which in a few left the potential's cell as it was.", "The energies of the metals with a U, and of O₂, F₂ and Cl₂, each have a shift that is fitted to measured formation enthalpies.", "In our tests on fluorides of Cr and Co, the method favoured the metal's higher valence by about 0.2 eV per metal atom, which bears on the energy above the hull.", "A label such as Cs1 counts that element's sites, in the structure's order.", "The formation energy is relative to bcc Cs, bcc K, W's fitted energy and F₂'s fitted energy.", "Our list of phases has no other structure of this formula, so none was compared.", "The formation energy isn't corrected for spin–orbit coupling.", "The gap in r²SCAN+U may be too narrow, but a U on Mo or W can also open a gap in a crystal that is really a metal.", "The magnetic orders were compared without spin–orbit coupling, which is strong on W, and can change which is lowest.", "r²SCAN+U can choose the wrong magnetic order, or give one to a crystal that really has none."], "caution": "Some of these results are doubtful; see the notes after them.", "values": {"formation_energy_eV_per_atom": -2.869, "energy_above_hull_meV_per_atom": 22, "band_gap_eV": 3.0, "gap_is_direct": false, "least_direct_gap_eV": 3.02, "density_g_per_cm3": 4.82, "volume_Å3_per_atom": 20.75, "magnetic_order": "ferromagnetic", "kind_of_order_is_decided_in_this_method": false, "net_moment_μB_per_formula_unit": 3.0, "band_gap_with_spin_orbit_eV": 2.94, "dimensions_of_bonding": 3, "is_polar": false, "nearest_neighbours_Å": {"W–F": 2.07, "K–F": 2.43, "Cs–F": 3.17}, "neighbours": {"Cs1": "12 F (3 at 3.17, 6 at 3.27 and 3 at 3.54 Å) [CsF₁₂ anticuboctahedron]", "Cs2": "12 F (6 at 3.31, 3 at 3.37 and 3 at 3.69 Å) [CsF₁₂ cuboctahedron]", "K": "6 F (3 at 2.43 and 3 at 2.62 Å) [KF₆ octahedron, angles 69 to 99°]", "W1 and W2": "6 F at 2.07 to 2.09 Å [WF₆ octahedron, angles 87 to 93°]", "F1 and F2": "1 W at 2.07 to 2.09 Å, 1 K at 2.43 to 2.62 Å and 4 Cs at 3.17 to 3.69 Å"}, "shortest_distances_of_other_pairs_Å": {"K–W": 3.18, "Cs–K": 3.83, "Cs–W": 3.96}, "lowest_mixture_of_other_formulas": [{"formula": "Cs2WF6", "space_group": "P-3m1", "share_of_atoms": 0.675, "formation_energy_eV_per_atom": -2.988, "structure_is_from": "our own calculations"}, {"formula": "KF", "space_group": "Fm-3m", "share_of_atoms": 0.2, "formation_energy_eV_per_atom": -2.939, "structure_is_from": "the Materials Project"}, {"formula": "CsF", "space_group": "Fm-3m", "share_of_atoms": 0.1, "formation_energy_eV_per_atom": -2.867, "structure_is_from": "the Materials Project"}, {"formula": "W", "share_of_atoms": 0.025}], "energy_above_that_mixture_meV_per_atom": 22}, "structure": {"cell": {"a": 6.535, "c": 33.666}, "sites": [["Cs", "6c", 0, 0, 0.1306], ["Cs", "6c", 0, 0, 0.2813], ["K", "6c", 0, 0, 0.4056], ["W", "3a", 0, 0, 0], ["W", "3b", 0, 0, 0.5], ["F", "18h", 0.1452, 0.8548, 0.0374], ["F", "18h", 0.151, 0.849, 0.4645]], "relaxed_in": "r²SCAN+U (U = 3 eV on W)", "before_relaxation": {"source": "a calculated one from the Alexandria database", "space_group": "R-3m", "cell": {"a": 6.716, "c": 34.05}, "sites": [["Cs", "6c", 0, 0, 0.1313], ["Cs", "6c", 0, 0, 0.2789], ["K", "6c", 0, 0, 0.4041], ["W", "3a", 0, 0, 0], ["W", "3b", 0, 0, 0.5], ["F", "18h", 0.1456, 0.8544, 0.0372], ["F", "18h", 0.15, 0.85, 0.4641]]}}, "notes_on_the_results": {"notes": ["Another state ties with parallel spins, which are shown by convention.", "The lowest orders that were compared lie within 1 meV per magnetic atom of each other, so in this method the crystal would order only below about 10 K, if at all, unless other pairs of spins couple more strongly.", "Started from a learned potential's guess instead, DFT relaxes the crystal into another form, which isn't clearly lower.", "The lowest calculated mixture of competing phases rests on the fitted energy of W, with which that metal's compounds are usually off by 0.1 eV for each of its atoms, and seldom by over 0.3. Alloys and other metal-rich compounds of W are left out in r²SCAN+U, and one of them might lower the mixture.", "The magnetic order is undecided, since the lowest states are too close to rank with confidence.", "The gap depends on the order: in r²SCAN+U and on the same k-points, another state, with opposed spins and no net moment, has a gap that is 0.12 eV wider.", "Occupations of the d shells' natural orbitals, out of 1 for each spin, with U = 3 eV on W: W1, majority 0.99 × 2, 0.98, 0.22 × 2 and minority 0.20 × 2, 0.09 × 3; W2, majority 0.99 × 3, 0.22 × 2 and minority 0.20 × 2, 0.09 × 3.", "The band gap is indirect, from the zone-boundary point k = (0, 0.5, 1) to Γ. Both edges of the gap belong to the majority spin. The least direct gap within one spin lies at Γ. Here k is in the reciprocal axes of the conventional cell."]}, "run_times": {"relaxation_and_ground_state": ["The learned potential PET-MAD, first guess at the structure, which DFT may not use (20 atoms): 14 s on 4 vCPUs (Intel Xeon).", "r²SCAN+U single point, 9 runs (20 atoms, spin-polarised): from 19 s (25 k-points, light settings) to 33 s (32 k-points, light settings) on 4 vCPUs (Intel Xeon), summing to 3.7 min.", "r²SCAN+U single point, 16 runs (spin-polarised): from 9 s (20 atoms, 108 k-points) to 57 s (40 atoms, 54 k-points) on 16 vCPUs, summing to 6.5 min.", "r²SCAN+U relaxation, 3 runs (20 atoms, spin-polarised): from 11 s (36 k-points, 2 steps) to 27 s (32 k-points, 8 steps) on 16 vCPUs (Intel Xeon), summing to 50 s.", "r²SCAN+U single point, 2 runs (20 atoms, light settings): 23 s (25 k-points) and 26 s (36 k-points) on 4 vCPUs (Intel Xeon).", "r²SCAN+U single point with band energies, 3 runs (20 atoms, spin-polarised): from 16 s (108 k-points, bands at 41 k-points) to 25 s (108 k-points, bands at 17 k-points) on 16 vCPUs (Intel Xeon), summing to 59 s.", "r²SCAN+U+SOC single point with band energies (20 atoms, 25 k-points, bands at 13 k-points): 47 s on 16 vCPUs (Intel Xeon).", "Together these used 2.7 vCPU-hours."]}}